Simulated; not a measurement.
{"material": "amorphous Sn₀.₇Al₀.₃O₁.₈₅ on InGaAs₂", "family": "amorphous insulators on silicon, germanium and other cubic channels", "design": {"channel": "InGaAs2", "host": "Sn", "guest": "Al", "share": 0.3, "nitrogen": 0}, "what": "one periodic stack of amorphous Sn₀.₇Al₀.₃O₁.₈₅ and InGaAs₂(001), with two interfaces", "formula": "Al16Ga24In24Sn38As40O112", "method": "A stack is periodic, with two abrupt interfaces on InGaAs₂(001), and has no native oxide, interlayer, hydrogen or fixed charge. Both of the channel's faces end in Ga and In. The insulator has just enough extra anions to take the electrons of the faces' cut bonds. The channel is an unstrained, ordered cell of eight atoms, and not a random alloy. The insulator was melted and quenched between the faces by the learned potential PET-MAD, with every mass set to 25 u, under restraints that keep the channel whole, its back bonds free of anions, the anions apart and the film unpolarised. Then r²SCAN relaxed it for up to about eight steps at one k-point, with the channel's inner planes held, and lined up the two sides by the potentials at their atoms. The insulator's edges are medians over 6 cells of the glass alone, which PET-MAD quenched and r²SCAN relaxed. They are from PBE0 with 1/ε∞ of exact exchange, in one snapshot of PET-MAD's zero-point and 300 K vibrations. The channel's edges are HSE06's at r²SCAN's lattice, with the valence edge raised as spin–orbit coupling raises r²SCAN's. The code is our DFT code, but for the channel's lattice and spin–orbit shift and the glass's ε∞, which are VASP's.", "check_against_measurements": {"summary": "This method failed its check, against internal photoemission from one group on 12 channels and photoemission from seven groups on silicon. Between channels, a change in the insulator's conduction edge over the channel's valence edge was 0.68 eV off (root mean square), where 0.5 was allowed and predicting no change gives 0.70. A change of insulator was 0.69 eV off for electrons, against 0.64, and 0.87 for holes, against 0.92. Without silica, both were about twice as far off as predicting no change. Against internal photoemission, the conduction edges of insulators other than silica lay 0.5 eV too low on silicon, on average, and 0.5 eV too high on germanium. Barriers for holes were 0.7 eV too high on average, and Al₂O₃'s and HfO₂'s on silicon 0.9 to 2.3 eV too high. Nine of the alloy channels weren't compared, SiGe among them. The channel's gap, which the barrier for electrons subtracts, is unchecked, as are the density, the permittivity and the bonds.", "properties": {}}, "caveats": ["The potential feels no long-range field, and it sets where the ions near the interface end up, and so the interface's dipole. Melting eight pairs again in r²SCAN moved their mean barriers by up to 0.7 eV, and the standard errors leave that out.", "A stack has a gap if r²SCAN gives it over 0.3 eV at its one k-point. The others are averaged in, and the mean is unsound if they are the majority.", "By our own rule, a cell is partly crystallised if its cations' strongest Bragg peak is over half a perfect crystal's. Glassy ones have 0.15 to 0.4 of it, and some lie between.", "The hybrid's gaps of these glasses can miss those of real films by about 2 eV either way. Silica's is 9.9 eV against a measured 8.9 (Afanas'ev and Stesmans, 2000)."], "this_stack": {"electron_barrier_ev": null, "hole_barrier_ev": null, "r2scan_gap_at_one_k_point_ev": 0.06}, "mean_of_all_stacks": {"electron_barrier_ev": null, "hole_barrier_ev": null, "percent_with_a_gap": 40.0}, "partly_crystallised": false, "strongest_bragg_peak_of_the_cations": 0.174, "mean_atom_of_the_channel_faces": {"bonds_to_insulator_anions": 2.375, "bonds_to_insulator_cations": 0.125, "bonds_along_the_face": 0.0, "share_with_under_four_bonds": 0.0}, "largest_force_left_ev_angstrom": 0.191, "quench_ps": 14.1, "structure_from_learned_potential": {"lattice_angstrom": [[11.782, 0.0, 0.0], [0.0, 11.782, 0.0], [0.0, 0.0, 32.827]], "sites_fractional": [["Ga", 0.0404, 0.0228, 0.4409], ["In", 0.2548, 0.2753, 0.4604], ["Ga", 0.008, 0.5443, 0.45], ["In", 0.2548, 0.7338, 0.4581], ["Ga", 0.5022, 0.0228, 0.4385], ["In", 0.7296, 0.2356, 0.4543], ["Ga", 0.4977, 0.5066, 0.4428], ["In", 0.7304, 0.7441, 0.4562], ["As", 0.1183, 0.3887, 0.4086], ["As", 0.3776, 0.15, 0.4023], ["As", 0.1284, 0.8684, 0.4011], ["As", 0.381, 0.6346, 0.4012], ["As", 0.6182, 0.3728, 0.4029], ["As", 0.8898, 0.1377, 0.4071], ["As", 0.6159, 0.8757, 0.4034], ["As", 0.8759, 0.6409, 0.4039], ["Ga", 0.0047, 0.261, 0.3614], ["In", 0.2548, 0.0057, 0.3595], ["Ga", 0.0022, 0.7553, 0.3589], ["In", 0.2496, 0.5001, 0.3592], ["Ga", 0.5032, 0.2544, 0.3575], ["In", 0.7568, 0.0049, 0.361], ["Ga", 0.5026, 0.7537, 0.3581], ["In", 0.7531, 0.5021, 0.36], ["As", 0.1151, 0.125, 0.314], ["As", 0.385, 0.375, 0.314], ["As", 0.1151, 0.625, 0.314], ["As", 0.385, 0.875, 0.314], ["As", 0.6151, 0.125, 0.314], ["As", 0.885, 0.375, 0.314], ["As", 0.6151, 0.625, 0.314], ["As", 0.885, 0.875, 0.314], ["Ga", 0.0, 0.0, 0.2692], ["In", 0.25, 0.25, 0.2692], ["Ga", 0.0, 0.5, 0.2692], ["In", 0.25, 0.75, 0.2692], ["Ga", 0.5, 0.0, 0.2692], ["In", 0.75, 0.25, 0.2692], ["Ga", 0.5, 0.5, 0.2692], ["In", 0.75, 0.75, 0.2692], ["As", 0.1151, 0.375, 0.2243], ["As", 0.385, 0.125, 0.2243], ["As", 0.1151, 0.875, 0.2243], ["As", 0.385, 0.625, 0.2243], ["As", 0.6151, 0.375, 0.2243], ["As", 0.885, 0.125, 0.2243], ["As", 0.6151, 0.875, 0.2243], ["As", 0.885, 0.625, 0.2243], ["Ga", 0.0, 0.25, 0.1795], ["In", 0.25, 0.0, 0.1795], ["Ga", 0.0, 0.75, 0.1795], ["In", 0.25, 0.5, 0.1795], ["Ga", 0.5, 0.25, 0.1795], ["In", 0.75, 0.0, 0.1795], ["Ga", 0.5, 0.75, 0.1795], ["In", 0.75, 0.5, 0.1795], ["As", 0.1151, 0.125, 0.1346], ["As", 0.385, 0.375, 0.1346], ["As", 0.1151, 0.625, 0.1346], ["As", 0.385, 0.875, 0.1346], ["As", 0.6151, 0.125, 0.1346], ["As", 0.885, 0.375, 0.1346], ["As", 0.6151, 0.625, 0.1346], ["As", 0.885, 0.875, 0.1346], ["Ga", 0.001, 0.9975, 0.0902], ["In", 0.2482, 0.2504, 0.0893], ["Ga", 0.9894, 0.5008, 0.0872], ["In", 0.2529, 0.7492, 0.092], ["Ga", 0.5058, 0.0015, 0.0875], ["In", 0.749, 0.2507, 0.084], ["Ga", 0.5028, 0.5001, 0.0901], ["In", 0.7515, 0.7485, 0.0866], ["As", 0.1033, 0.3657, 0.0456], ["As", 0.3843, 0.1274, 0.0445], ["As", 0.1212, 0.8742, 0.0491], ["As", 0.3952, 0.6342, 0.0483], ["As", 0.6158, 0.3901, 0.0429], ["As", 0.8831, 0.1057, 0.0429], ["As", 0.6319, 0.8886, 0.0421], ["As", 0.8751, 0.621, 0.0373], ["Ga", 0.0123, 0.2109, 0.9975], ["In", 0.2588, 0.9892, 0.0006], ["Ga", 0.0153, 0.7474, 0.0018], ["In", 0.2257, 0.5303, 0.0174], ["Ga", 0.4942, 0.2592, 0.997], ["In", 0.8025, 0.9657, 0.9824], ["Ga", 0.5111, 0.7678, 0.0], ["In", 0.6945, 0.5354, 0.9853], ["O", 0.5267, 0.1821, 0.5392], ["Al", 0.24, 0.3508, 0.845], ["Sn", 0.2169, 0.5961, 0.6343], ["O", 0.9279, 0.2957, 0.963], ["O", 0.4348, 0.4042, 0.6433], ["O", 0.4322, 0.1612, 0.9509], ["Al", 0.7803, 0.7852, 0.6519], ["O", 0.222, 0.4661, 0.8831], ["O", 0.3372, 0.0354, 0.5657], ["O", 0.7856, 0.6245, 0.7626], ["O", 0.0859, 0.0403, 0.7857], ["O", 0.0941, 0.6117, 0.815], ["O", 0.464, 0.4536, 0.7331], ["Sn", 0.9388, 0.0587, 0.5432], ["Sn", 0.5083, 0.4388, 0.8395], ["Sn", 0.6695, 0.2253, 0.8482], ["Al", 0.429, 0.0075, 0.6103], ["Sn", 0.9562, 0.9327, 0.7637], ["O", 0.198, 0.8676, 0.4968], ["Sn", 0.5338, 0.6756, 0.523], ["Sn", 0.1779, 0.0861, 0.6083], ["O", 0.648, 0.0717, 0.8257], ["O", 0.6648, 0.948, 0.9411], ["Sn", 0.1303, 0.225, 0.7697], ["O", 0.6875, 0.6284, 0.5577], ["O", 0.5922, 0.6226, 0.4683], ["Al", 0.5391, 0.762, 0.6125], ["Sn", 0.585, 0.8994, 0.8742], ["O", 0.0885, 0.6715, 0.471], ["Sn", 0.3985, 0.5767, 0.7736], ["O", 0.6581, 0.7817, 0.6922], ["O", 0.6959, 0.3442, 0.5007], ["O", 0.4575, 0.8639, 0.6407], ["O", 0.1284, 0.6518, 0.982], ["Al", 0.3192, 0.8256, 0.9297], ["O", 0.9688, 0.2574, 0.7923], ["O", 0.0265, 0.2754, 0.8809], ["O", 0.8145, 0.9366, 0.6524], ["O", 0.9982, 0.7965, 0.7958], ["O", 0.7523, 0.4903, 0.9278], ["O", 0.9015, 0.0643, 0.936], ["O", 0.4416, 0.163, 0.6146], ["O", 0.4778, 0.6807, 0.7287], ["Sn", 0.5641, 0.3508, 0.5352], ["O", 0.0178, 0.2126, 0.7195], ["Al", 0.3753, 0.6735, 0.8715], ["O", 0.4635, 0.7542, 0.568], ["Al", 0.9709, 0.3422, 0.8368], ["O", 0.0608, 0.9569, 0.6269], ["O", 0.3104, 0.1851, 0.5108], ["O", 0.5113, 0.0636, 0.8883], ["O", 0.6888, 0.1843, 0.7497], ["O", 0.2481, 0.2383, 0.594], ["Sn", 0.2224, 0.9715, 0.7459], ["O", 0.8835, 0.0974, 0.6023], ["Al", 0.6761, 0.5347, 0.6012], ["Sn", 0.3294, 0.4862, 0.5263], ["Sn", 0.8631, 0.2139, 0.7476], ["O", 0.7505, 0.0323, 0.5437], ["Sn", 0.8491, 0.5641, 0.8891], ["O", 0.8246, 0.1438, 0.6914], ["O", 0.0012, 0.4148, 0.5847], ["O", 0.8503, 0.0613, 0.7776], ["O", 0.9724, 0.9627, 0.4877], ["Sn", 0.6232, 0.371, 0.7408], ["O", 0.8042, 0.5271, 0.6251], ["O", 0.5039, 0.5124, 0.5387], ["O", 0.8267, 0.2843, 0.8539], ["O", 0.5754, 0.6196, 0.6309], ["Sn", 0.9217, 0.6346, 0.8035], ["O", 0.6324, 0.3838, 0.5929], ["Al", 0.9478, 0.5036, 0.622], ["O", 0.1556, 0.8199, 0.7386], ["Al", 0.3823, 0.1415, 0.9001], ["O", 0.2816, 0.0413, 0.8884], ["Sn", 0.496, 0.5535, 0.6821], ["Sn", 0.0206, 0.3656, 0.5294], ["O", 0.2736, 0.5097, 0.5848], ["O", 0.4621, 0.3917, 0.9687], ["O", 0.6819, 0.8206, 0.6081], ["O", 0.2383, 0.4696, 0.9588], ["O", 0.1982, 0.9007, 0.9476], ["Al", 0.3119, 0.8553, 0.6594], ["O", 0.6308, 0.1785, 0.9919], ["O", 0.9853, 0.5388, 0.7529], ["O", 0.3536, 0.8949, 0.7107], ["O", 0.9437, 0.4594, 0.4892], ["O", 0.4373, 0.9768, 0.4892], ["Sn", 0.9481, 0.0549, 0.6614], ["O", 0.1155, 0.0526, 0.5518], ["O", 0.1137, 0.1005, 0.9757], ["O", 0.556, 0.3212, 0.8779], ["Al", 0.3756, 0.1921, 0.5609], ["O", 0.0748, 0.1778, 0.6464], ["O", 0.567, 0.8805, 0.7767], ["O", 0.4415, 0.5407, 0.887], ["O", 0.7187, 0.1768, 0.9062], ["O", 0.2599, 0.6951, 0.9078], ["Sn", 0.09, 0.3271, 0.6816], ["Sn", 0.8493, 0.524, 0.7125], ["Sn", 0.5848, 0.0203, 0.5223], ["O", 0.3922, 0.8478, 0.9761], ["O", 0.9872, 0.6098, 0.9178], ["O", 0.3539, 0.419, 0.8143], ["O", 0.3559, 0.6369, 0.6634], ["O", 0.0498, 0.9796, 0.8747], ["O", 0.5871, 0.2688, 0.6921], ["Sn", 0.6827, 0.0066, 0.7713], ["O", 0.3564, 0.6424, 0.5014], ["Sn", 0.7849, 0.7721, 0.5562], ["O", 0.9527, 0.2138, 0.5182], ["Sn", 0.1452, 0.5749, 0.9234], ["Al", 0.3082, 0.3742, 0.6109], ["O", 0.6307, 0.0841, 0.4666], ["O", 0.2028, 0.4189, 0.6495], ["O", 0.1578, 0.3736, 0.7366], ["O", 0.9528, 0.8624, 0.9679], ["Sn", 0.051, 0.9808, 0.9349], ["O", 0.5962, 0.6712, 0.9713], ["Al", 0.1238, 0.4949, 0.7726], ["O", 0.1191, 0.3892, 0.8134], ["O", 0.9264, 0.8876, 0.5584], ["O", 0.2942, 0.9978, 0.6401], ["Sn", 0.255, 0.0243, 0.5088], ["Sn", 0.363, 0.4164, 0.9219], ["O", 0.3313, 0.2802, 0.8856], ["O", 0.167, 0.0975, 0.4606], ["Al", 0.7564, 0.7424, 0.7317], ["O", 0.561, 0.9867, 0.5825], ["O", 0.3999, 0.3449, 0.5623], ["O", 0.0938, 0.7299, 0.5568], ["O", 0.3311, 0.6855, 0.82], ["O", 0.4276, 0.807, 0.891], ["O", 0.6566, 0.1389, 0.6389], ["O", 0.6111, 0.342, 0.8011], ["Sn", 0.0274, 0.8032, 0.5084], ["O", 0.0501, 0.6172, 0.6303], ["O", 0.8247, 0.688, 0.8503], ["Sn", 0.1816, 0.7422, 0.7922], ["O", 0.662, 0.5028, 0.7005], ["O", 0.4047, 0.4083, 0.4754], ["O", 0.1846, 0.3955, 0.5097], ["O", 0.2516, 0.9093, 0.8059], ["O", 0.8003, 0.3746, 0.7393], ["O", 0.848, 0.6936, 0.6909], ["O", 0.2155, 0.1984, 0.823], ["O", 0.9592, 0.4359, 0.6722], ["O", 0.912, 0.4833, 0.8394], ["O", 0.8639, 0.7349, 0.5024], ["Sn", 0.178, 0.0349, 0.8419], ["Al", 0.671, 0.1381, 0.6944], ["Sn", 0.5497, 0.2798, 0.6332], ["O", 0.6497, 0.8241, 0.5141], ["Sn", 0.888, 0.2231, 0.9108], ["Sn", 0.0413, 0.7926, 0.6085], ["O", 0.8763, 0.7418, 0.6106], ["O", 0.6066, 0.01, 0.7123], ["O", 0.2364, 0.5911, 0.756], ["O", 0.7957, 0.8687, 0.7548], ["Sn", 0.5983, 0.1031, 0.9403], ["O", 0.0153, 0.9741, 0.7093], ["Sn", 0.7261, 0.0161, 0.6057], ["O", 0.5375, 0.5766, 0.8081], ["O", 0.2034, 0.7728, 0.6358], ["O", 0.2458, 0.1323, 0.736], ["Sn", 0.519, 0.8521, 0.7199]]}, "structure_after_r2scan": {"lattice_angstrom": [[11.782, 0.0, 0.0], [0.0, 11.782, 0.0], [0.0, 0.0, 32.827]], "sites_fractional": [["Ga", 0.0322, 0.0088, 0.4417], ["In", 0.2441, 0.2525, 0.4607], ["Ga", 0.0042, 0.53, 0.4504], ["In", 0.2524, 0.7174, 0.4593], ["Ga", 0.5, 0.0125, 0.439], ["In", 0.7309, 0.2248, 0.4565], ["Ga", 0.5007, 0.4908, 0.4442], ["In", 0.7268, 0.7298, 0.4575], ["As", 0.1159, 0.3795, 0.4091], ["As", 0.3766, 0.1428, 0.4033], ["As", 0.126, 0.8588, 0.4022], ["As", 0.3829, 0.6235, 0.403], ["As", 0.6204, 0.3623, 0.4035], ["As", 0.8878, 0.1308, 0.408], ["As", 0.6143, 0.8662, 0.4044], ["As", 0.8744, 0.6334, 0.4046], ["Ga", 0.0021, 0.2557, 0.3614], ["In", 0.2506, 0.0001, 0.3604], ["Ga", 0.9985, 0.7501, 0.359], ["In", 0.2464, 0.4959, 0.3598], ["Ga", 0.5002, 0.2508, 0.3579], ["In", 0.7527, 0.9998, 0.3617], ["Ga", 0.4993, 0.7487, 0.3586], ["In", 0.7496, 0.4979, 0.3603], ["As", 0.1151, 0.125, 0.314], ["As", 0.385, 0.375, 0.314], ["As", 0.1151, 0.625, 0.314], ["As", 0.385, 0.875, 0.314], ["As", 0.6151, 0.125, 0.314], ["As", 0.885, 0.375, 0.314], ["As", 0.6151, 0.625, 0.314], ["As", 0.885, 0.875, 0.314], ["Ga", 0.0, 0.0, 0.2692], ["In", 0.25, 0.25, 0.2692], ["Ga", 0.0, 0.5, 0.2692], ["In", 0.25, 0.75, 0.2692], ["Ga", 0.5, 0.0, 0.2692], ["In", 0.75, 0.25, 0.2692], ["Ga", 0.5, 0.5, 0.2692], ["In", 0.75, 0.75, 0.2692], ["As", 0.1151, 0.375, 0.2243], ["As", 0.385, 0.125, 0.2243], ["As", 0.1151, 0.875, 0.2243], ["As", 0.385, 0.625, 0.2243], ["As", 0.6151, 0.375, 0.2243], ["As", 0.885, 0.125, 0.2243], ["As", 0.6151, 0.875, 0.2243], ["As", 0.885, 0.625, 0.2243], ["Ga", 0.0, 0.25, 0.1795], ["In", 0.25, 0.0, 0.1795], ["Ga", 0.0, 0.75, 0.1795], ["In", 0.25, 0.5, 0.1795], ["Ga", 0.5, 0.25, 0.1795], ["In", 0.75, 0.0, 0.1795], ["Ga", 0.5, 0.75, 0.1795], ["In", 0.75, 0.5, 0.1795], ["As", 0.1151, 0.125, 0.1346], ["As", 0.385, 0.375, 0.1346], ["As", 0.1151, 0.625, 0.1346], ["As", 0.385, 0.875, 0.1346], ["As", 0.6151, 0.125, 0.1346], ["As", 0.885, 0.375, 0.1346], ["As", 0.6151, 0.625, 0.1346], ["As", 0.885, 0.875, 0.1346], ["Ga", 0.0045, 0.9939, 0.0896], ["In", 0.2443, 0.2532, 0.0901], ["Ga", 0.9924, 0.4983, 0.0866], ["In", 0.2528, 0.7501, 0.0911], ["Ga", 0.5037, 0.0009, 0.088], ["In", 0.7533, 0.2463, 0.0858], ["Ga", 0.5024, 0.5015, 0.0906], ["In", 0.7511, 0.7495, 0.0865], ["As", 0.1038, 0.3641, 0.0427], ["As", 0.3773, 0.1248, 0.0476], ["As", 0.1305, 0.8804, 0.0457], ["As", 0.3981, 0.6359, 0.0473], ["As", 0.6269, 0.3963, 0.0443], ["As", 0.8789, 0.0986, 0.0438], ["As", 0.622, 0.8809, 0.0401], ["As", 0.8805, 0.6224, 0.038], ["Ga", 0.0059, 0.2049, 0.9983], ["In", 0.2726, 0.9933, 0.9923], ["Ga", 0.0223, 0.7468, 0.0019], ["In", 0.2313, 0.528, 0.0161], ["Ga", 0.5048, 0.2592, 0.0115], ["In", 0.7846, 0.9587, 0.9825], ["Ga", 0.5027, 0.7613, 0.9927], ["In", 0.7117, 0.5399, 0.9863], ["O", 0.5193, 0.1676, 0.5408], ["Al", 0.2332, 0.3315, 0.8471], ["Sn", 0.2077, 0.5719, 0.636], ["O", 0.9054, 0.2857, 0.9681], ["O", 0.4289, 0.3808, 0.6438], ["O", 0.3869, 0.0789, 0.9496], ["Al", 0.7738, 0.7625, 0.6529], ["O", 0.2203, 0.442, 0.8867], ["O", 0.3314, 0.0163, 0.5659], ["O", 0.7782, 0.599, 0.763], ["O", 0.0693, 0.013, 0.7868], ["O", 0.0886, 0.5854, 0.814], ["O", 0.4533, 0.4294, 0.732], ["Sn", 0.9308, 0.0401, 0.5439], ["Sn", 0.5023, 0.4303, 0.8367], ["Sn", 0.6358, 0.2002, 0.8564], ["Al", 0.4227, 0.9863, 0.6103], ["Sn", 0.94, 0.9088, 0.7647], ["O", 0.1936, 0.8501, 0.4982], ["Sn", 0.531, 0.6566, 0.5245], ["Sn", 0.1694, 0.0638, 0.6094], ["O", 0.6447, 0.0474, 0.8288], ["O", 0.6388, 0.9419, 0.9398], ["Sn", 0.1186, 0.2036, 0.7736], ["O", 0.685, 0.6073, 0.5586], ["O", 0.5917, 0.6053, 0.4702], ["Al", 0.5346, 0.7408, 0.6132], ["Sn", 0.5998, 0.8796, 0.8771], ["O", 0.0861, 0.656, 0.4717], ["Sn", 0.3903, 0.5573, 0.7704], ["O", 0.6512, 0.7597, 0.6928], ["O", 0.6922, 0.3287, 0.5036], ["O", 0.4524, 0.8415, 0.6419], ["O", 0.1293, 0.6432, 0.981], ["Al", 0.3128, 0.8429, 0.9188], ["O", 0.9545, 0.2318, 0.7956], ["O", 0.999, 0.261, 0.8856], ["O", 0.808, 0.9137, 0.6539], ["O", 0.9917, 0.7682, 0.792], ["O", 0.7606, 0.4799, 0.9294], ["O", 0.883, 0.0524, 0.9371], ["O", 0.4343, 0.1414, 0.6156], ["O", 0.4686, 0.66, 0.7265], ["Sn", 0.5507, 0.337, 0.5328], ["O", 0.0069, 0.1921, 0.7226], ["Al", 0.3753, 0.6688, 0.8679], ["O", 0.46, 0.7378, 0.5686], ["Al", 0.941, 0.3123, 0.8403], ["O", 0.0544, 0.9333, 0.629], ["O", 0.3036, 0.1675, 0.512], ["O", 0.506, 0.0937, 0.8849], ["O", 0.6761, 0.1611, 0.7501], ["O", 0.2399, 0.2156, 0.5957], ["Sn", 0.2027, 0.9468, 0.7438], ["O", 0.8777, 0.0753, 0.6038], ["Al", 0.6691, 0.5107, 0.6009], ["Sn", 0.3248, 0.4691, 0.5287], ["Sn", 0.8514, 0.1914, 0.7497], ["O", 0.7442, 0.0173, 0.5446], ["Sn", 0.86, 0.5472, 0.8902], ["O", 0.8171, 0.1202, 0.6931], ["O", 0.9964, 0.3924, 0.5851], ["O", 0.8366, 0.0377, 0.7779], ["O", 0.9659, 0.9458, 0.4887], ["Sn", 0.6115, 0.3458, 0.7418], ["O", 0.7967, 0.5017, 0.6256], ["O", 0.4972, 0.4993, 0.5454], ["O", 0.7979, 0.2565, 0.8564], ["O", 0.5708, 0.5982, 0.6312], ["Sn", 0.9157, 0.6078, 0.8027], ["O", 0.6248, 0.3615, 0.5923], ["Al", 0.9402, 0.4783, 0.6228], ["O", 0.1541, 0.7894, 0.7345], ["Al", 0.3599, 0.1112, 0.8977], ["O", 0.2894, 0.9852, 0.8829], ["Sn", 0.4892, 0.5274, 0.6809], ["Sn", 0.0166, 0.3478, 0.5293], ["O", 0.2627, 0.4877, 0.5865], ["O", 0.4593, 0.3162, 0.9619], ["O", 0.677, 0.8004, 0.6088], ["O", 0.2869, 0.497, 0.9571], ["O", 0.1866, 0.8937, 0.9462], ["Al", 0.305, 0.8328, 0.6598], ["O", 0.6079, 0.144, 0.9988], ["O", 0.9773, 0.5095, 0.753], ["O", 0.3455, 0.877, 0.7106], ["O", 0.94, 0.4411, 0.4891], ["O", 0.4339, 0.9632, 0.4894], ["Sn", 0.9398, 0.0315, 0.6627], ["O", 0.1074, 0.0316, 0.5532], ["O", 0.1048, 0.0981, 0.9739], ["O", 0.5421, 0.3309, 0.8815], ["Al", 0.3678, 0.1733, 0.5621], ["O", 0.069, 0.1528, 0.6494], ["O", 0.5522, 0.8621, 0.7766], ["O", 0.4364, 0.534, 0.8839], ["O", 0.6908, 0.1769, 0.9162], ["O", 0.2535, 0.7031, 0.8991], ["Sn", 0.0822, 0.3025, 0.6838], ["Sn", 0.8395, 0.4982, 0.713], ["Sn", 0.5785, 0.0103, 0.5231], ["O", 0.3874, 0.8411, 0.9679], ["O", 0.0029, 0.5912, 0.9145], ["O", 0.346, 0.3985, 0.8153], ["O", 0.349, 0.6113, 0.663], ["O", 0.0386, 0.9667, 0.877], ["O", 0.5835, 0.2483, 0.6913], ["Sn", 0.6682, 0.9868, 0.7729], ["O", 0.3518, 0.6218, 0.5024], ["Sn", 0.7817, 0.7499, 0.5566], ["O", 0.9472, 0.1956, 0.5194], ["Sn", 0.1634, 0.5732, 0.9227], ["Al", 0.3, 0.3519, 0.6122], ["O", 0.626, 0.0751, 0.468], ["O", 0.1949, 0.3946, 0.6514], ["O", 0.1526, 0.3475, 0.7376], ["O", 0.9425, 0.8546, 0.9695], ["Sn", 0.037, 0.9729, 0.9374], ["O", 0.6031, 0.6664, 0.9696], ["Al", 0.1172, 0.4674, 0.7732], ["O", 0.1156, 0.3595, 0.8134], ["O", 0.9172, 0.8691, 0.5595], ["O", 0.2874, 0.9738, 0.6395], ["Sn", 0.2496, 0.0065, 0.5095], ["Sn", 0.3756, 0.3953, 0.9192], ["O", 0.3153, 0.2525, 0.8874], ["O", 0.1588, 0.0822, 0.4624], ["Al", 0.7469, 0.7172, 0.7325], ["O", 0.5548, 0.9667, 0.5826], ["O", 0.3898, 0.3261, 0.5638], ["O", 0.087, 0.7131, 0.5577], ["O", 0.3275, 0.6665, 0.8161], ["O", 0.4364, 0.7983, 0.8861], ["O", 0.651, 0.115, 0.6391], ["O", 0.5918, 0.3151, 0.8021], ["Sn", 0.0232, 0.7863, 0.5088], ["O", 0.0418, 0.593, 0.6316], ["O", 0.8296, 0.6687, 0.8508], ["Sn", 0.1736, 0.7149, 0.7888], ["O", 0.654, 0.4788, 0.7017], ["O", 0.4234, 0.3899, 0.4816], ["O", 0.1819, 0.3794, 0.5097], ["O", 0.2351, 0.8805, 0.8036], ["O", 0.7889, 0.3511, 0.7414], ["O", 0.8395, 0.6691, 0.6918], ["O", 0.2027, 0.1657, 0.8266], ["O", 0.9506, 0.4101, 0.6731], ["O", 0.9001, 0.4579, 0.8393], ["O", 0.8634, 0.7126, 0.5035], ["Sn", 0.1645, 0.0011, 0.841], ["Al", 0.6632, 0.1155, 0.6945], ["Sn", 0.5456, 0.2573, 0.6322], ["O", 0.6489, 0.8025, 0.5153], ["Sn", 0.8601, 0.2149, 0.9162], ["Sn", 0.0349, 0.7701, 0.61], ["O", 0.8709, 0.7192, 0.6117], ["O", 0.5989, 0.9876, 0.7122], ["O", 0.227, 0.5644, 0.7542], ["O", 0.7816, 0.843, 0.7571], ["Sn", 0.5622, 0.0939, 0.945], ["O", 0.0076, 0.9503, 0.7112], ["Sn", 0.7207, 0.9922, 0.6063], ["O", 0.5351, 0.5582, 0.8017], ["O", 0.1968, 0.7494, 0.6366], ["O", 0.2312, 0.1083, 0.739], ["Sn", 0.5103, 0.8325, 0.7191]]}, "definitions": "The barrier for holes is the channel's valence edge less the insulator's, and that for electrons is the insulator's conduction edge less the channel's. By our own rule, the glass's valence edge passes over one filled level for every 20 anions, which in oxides usually puts it 0.2 to 0.7 eV under the highest, and with nitrogen can put it further. Its conduction edge passes over up to as many empty levels that are spread over fewer than ten atoms.", "notes_on_the_results": {"why_null": "Most of this design's stacks have no gap, so charge can cross their interfaces and pin the line-up. The mean barriers are left null, as are those of each stack with no gap."}, "run_times": ["r²SCAN and HSE06 on the channel's crystal in our DFT code (8 atoms): 279 s on 16 vCPUs (AMD EPYC).", "melt, quench and vibrations of the glass with PET-MAD, 6 runs (114 atoms): 1,437 to 2,734 s each on 4 vCPUs (AMD EPYC, Intel Xeon).", "r²SCAN relaxation of the glass in our DFT code, 6 runs (114 atoms): 235 to 470 s each on 16 vCPUs (AMD EPYC, Intel Xeon).", "levels of the glass in our DFT code, once with HSE06 and twice with dielectric-dependent PBE0, 6 runs (114 atoms): 297 to 503 s each on 16 vCPUs (AMD EPYC, Intel Xeon).", "melt and quench of the insulator on the channel with PET-MAD, 10 runs (254 atoms): 632 to 1,002 s each on 16 vCPUs (Intel Xeon).", "r²SCAN relaxation of the stack in our DFT code, 10 runs (254 atoms): 338 to 625 s each on 16 vCPUs (AMD EPYC, Intel Xeon)."]}